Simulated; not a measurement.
{"formula": "LaGa2AlS6", "space_group": "C2/c", "property": "band gap under pressure", "method": {"name": "r²SCAN, from cells of slightly less and more volume with the shape and atoms relaxed, at 0 K", "program": "dft", "known_error": "In our tests of r²SCAN on nine mostly stiff crystals without moments, the gap's dE/d ln V was on average 1.0 eV from the measured one and its dE/dP 7 meV per GPa, though a soft crystal's error per GPa can be many times that."}, "notes": ["The remaining notes are on the crystal's structure and ground state.", "The gap in r²SCAN is typically 20 to 30% too narrow, by our tests."], "caution": "Some of these results are doubtful; see the notes after them.", "structure": {"cell": {"a": 12.976, "b": 10.969, "c": 7.282, "beta": 114.81}, "sites": [["La", "4e", 0, 0.1698, 0.25], ["Ga", "8f", 0.1912, 0.4409, 0.1844], ["Al", "4e", 0, 0.814, 0.25], ["S", "8f", 0.1116, 0.0611, 0.6597], ["S", "8f", 0.1291, 0.2556, 0.0415], ["S", "8f", 0.1447, 0.4073, 0.4532]], "relaxed_in": "r²SCAN", "starting_structure": "a calculated one from the Alexandria database"}, "values": {"gap_slope_with_pressure_meV_per_GPa": 13.2, "gap_slope_with_log_volume_eV": -0.55, "least_direct_gap_slope_with_log_volume_eV": null, "hydrostatic_bulk_modulus_GPa": 41.6}, "ground_state": {"method": "r²SCAN", "program": "dft", "energy_above_hull_meV_per_atom": 93, "band_gap_eV": 2.57, "magnetic_order": "none"}, "notes_on_the_results": {"notes": ["With 2% less and more volume (steps of 0.02 in ln V), and the shape and atoms relaxed, the pressure changes by +0.87 and −0.79 GPa, which is a bulk modulus of 41.6 GPa. Each 1% of volume changes a by 0.46%, b by 0.33% and c by 0.33%, and the angles too.", "The r²SCAN gap changes by +8 meV when squeezed and by −13 meV when stretched, so dE/d ln V is −0.55 eV and dE/dP is 13.2 meV per GPa. The two sides differ, so that slope is rough.", "The least direct gap changes by +27 meV when squeezed and by −40 meV when stretched. Those make no single slope. The squeezed side alone gives a dE/d ln V of −1.34 eV and the stretched side −1.98, and neither counts as a result.", "Its elastic constants didn't settle whether the structure is mechanically stable, and these results are for it with its symmetry kept.", "A slope of under 1 eV in the volume is within the method's error, so even its sign is unsure."]}, "run_times": {"this_property": ["r²SCAN relaxation in a fixed cell, 7 runs (20 atoms, 80 k-points): from 12 s (3 steps) to 33 s (6 steps) on 16 vCPUs (AMD EPYC), summing to 2.9 min.", "r²SCAN single point with band energies, 3 runs (20 atoms, 24 k-points, bands at 53 k-points): 12 to 15 s each on 16 vCPUs (AMD EPYC), summing to 39 s.", "Together these used 57 vCPU-minutes."]}}